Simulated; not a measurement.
{"formula": "YZn3Ga2", "space_group": "C2/m", "property": "orbital make-up of the electronic states", "method": {"name": "r²SCAN, with Löwdin's projections of the states", "program": "our DFT code", "known_error": "In our tests on 61 crystals, our DFT code and VASP agreed within 0.05 eV on a centre and 1 point on a share nine times in ten, but another choice of orbitals often changes a share by 10 to 60% of itself, and typically moves a centre by 0.1 eV, or by 0.3 for an early metal's d and 0.7 for a metal's p."}, "notes": ["Our DFT code projects the states on free atoms' orbitals, made orthogonal by Löwdin's method, and our own script averages over energy, so counts and shares are approximate.", "A shell's centre is the mean energy of the middle 80% of its filled states, over all its element's atoms, and its marks are the means around their 10% and 90% points. Its count includes its share of the bonds, so a formally empty shell has one too.", "In our tests against measurement (in arXiv:1505.05245 and arXiv:2007.11150), r²SCAN put the d states of Zn and Cd 1.6 to 3.2 eV too high.", "Energies are from the Fermi level, and states are counted down to −17 eV. A shell may have gaps between its marks, so its centre is a mean and needn't be a level. Weight in a distant band can pull a mark far out, and the centre too.", "Densities of states are of both spins, and are converged to about 5%, except beside narrow peaks and in dips. Those at the Fermi level are averaged over about 0.1 eV, so beside a steep edge they take in its tail.", "The rest of the states lies in shells that aren't named, such as most elements' outer s, or in no orbital, as between the atoms. Most metals' empty p shells aren't projected on, so their neighbours' counts and shares take in part of that weight.", "The d shell of Y is wide enough to take in part of the neighbours' states, so its weight in the filled states and at the Fermi level can be too high."], "values": {"filled_shells": {"Y 4d": {"electrons_per_atom": 2.3, "centre_eV": -2.47, "lower_mark_eV": -7.1, "upper_mark_eV": -0.5}, "Zn 3d": {"electrons_per_atom": 10.0, "centre_eV": -7.88, "lower_mark_eV": -8.3, "upper_mark_eV": -7.5}, "Ga 4s": {"electrons_per_atom": 1.3, "centre_eV": -7.19, "lower_mark_eV": -9.8, "upper_mark_eV": -2.8}, "Ga 4p": {"electrons_per_atom": 3.1, "centre_eV": -3.2, "lower_mark_eV": -7.5, "upper_mark_eV": -0.9}}, "states_at_the_fermi_level_per_eV_per_atom": 0.2, "mean_states_per_eV_per_atom_in_ranges_from_the_fermi_level": {"−1.5 to 0 eV": 0.34, "−0.3 to 0 eV": 0.22, "0 to 0.3 eV": 0.21, "0 to 1.5 eV": 0.3}, "shares_at_the_fermi_level_percent": {"Y 4d": 40, "Ga 4p": 35, "Ga 4s": 2, "Zn 3d": 2, "the rest": 21}, "states_at_the_fermi_level_per_eV_per_atom_of_its_element": {"Y 4d": 0.47, "Zn 3d": 0.007, "Ga 4s": 0.012, "Ga 4p": 0.21}}, "structure": {"cell": {"a": 15.124, "b": 4.12, "c": 7.527, "beta": 115.87}, "sites": [["Y", "4i", 0.1473, 0, 0.0735], ["Zn", "4i", 0.0349, 0, 0.3725], ["Zn", "4i", 0.3132, 0, 0.5413], ["Zn", "4i", 0.3926, 0, 0.2899], ["Ga", "4i", 0.1992, 0, 0.7089], ["Ga", "4i", 0.4798, 0, 0.8279]], "relaxed_in": "r²SCAN", "starting_structure": "a calculated one from the Alexandria database"}, "ground_state": {"method": "r²SCAN", "program": "our DFT code", "energy_above_hull_meV_per_atom": 60, "magnetic_order": "none"}, "notes_on_the_results": {"notes": ["Within 1.5 eV of the Fermi level the density of states, per eV and atom and averaged over about 0.1 eV, is highest (0.48) at +1.25 eV. Within 1.5 eV of the Fermi level it is lowest (0.20) at +0.45 eV."]}, "run_times": {"this_property": ["Our DFT code, r²SCAN single point with density of states (12 atoms, 486 k-points, 2,890-point k-mesh for the density of states): 90 s on 16 vCPUs (AMD EPYC)."]}}